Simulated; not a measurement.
{"formula": "Cu6SnWS8", "space_group": "F-43m", "property": "point defect", "of": {"defect": "Cu on Sn's site"}, "method": {"name": "r²SCAN supercell at one k-point, searched from several starting structures in PBEsol, corrected for its size, and set against HSE06's band edges", "program": "VASP 6.6.1, with our DFT code for the band edges and the permittivity, and pydefect 0.10.1 for the correction", "known_error": "This sort of defect wasn't checked systematically, but donors' levels deeper than 0.1 eV were 0.4 eV from measured ones on average, and anion vacancies' 0.6 eV; formation energies were 0.5 eV off for Schottky and Frenkel pairs, nearly all in halides, and a like calculation of neutral oxygen vacancies was 0.8 eV off."}, "notes": ["Where Cu has a partly filled d or f shell, its levels are less sure, since r²SCAN misplaces such a shell.", "The remaining notes are on the crystal's structure and ground state.", "r²SCAN puts Cu's and Ag's filled d levels too high, so such a compound's gap is typically 0.6 to 1.1 eV too narrow, and can close."], "caution": "Some of these results are doubtful; see the notes after them.", "structure": {"cell": {"a": 10.808}, "sites": [["Cu", "24f", 0.2515, 0, 0], ["Sn", "4c", 0.25, 0.25, 0.25], ["W", "4a", 0, 0, 0], ["S", "16e", 0.3803, 0.3803, 0.3803], ["S", "16e", 0.8795, 0.8795, 0.8795]], "relaxed_in": "r²SCAN", "starting_structure": "a calculated one from the Materials Cloud three-dimensional crystals database, as copied in the data set Massive Atomic Diversity"}, "values": {"host_band_gap_eV": 1.6, "stable_charges": null, "transition_levels": [{"charges": "0/-1", "above_valence_band_eV": null, "below_conduction_band_eV": null}, {"charges": "-1/-2", "above_valence_band_eV": null, "below_conduction_band_eV": null}], "formation_energy_with_fermi_level_at_valence_band_top_eV": {"0": null, "-1": null, "-2": 2.69, "-3": 4.77}, "formation_energy_with_fermi_level_in_mid_gap_eV": null, "growth_for_these_energies": {"favours_the_defect": "most", "chemical_potentials_from_elements_at_0_K_eV": {"Cu": -0.2, "Sn": -1.72}, "in_equilibrium_with": ["solid Cu₃S₂ (structure by analogy)", "solid WS₂ from the Materials Project", "solid CuS from the Materials Project"]}, "opposite_growth": {"chemical_potentials_from_elements_at_0_K_eV": {"Cu": 0.0, "Sn": -0.17}, "in_equilibrium_with": ["elemental Cu", "solid WS₂ from the Materials Project", "solid Cu₃SnS₄ from Alexandria"], "adds_to_formation_energy_eV": 1.36}, "unpaired_electrons": {"0": 1, "-1": 2, "-2": 1}}, "ground_state": {"method": "r²SCAN", "program": "our DFT code", "energy_above_hull_meV_per_atom": 0, "magnetic_order": "none"}, "notes_on_the_results": {"notes": ["Charges from +3 to −3 were calculated, in a supercell of 64 atoms whose images lie 10.8 Å apart. There, at one mean-value k-point, away from Γ, VASP relaxed 20 defect structures with PBEsol, and then, with r²SCAN, the best at each charge that the defect held. A relaxation stops, often at its first step in the second functional, once it is predicted to gain under 4 meV more in the first or 8 meV in the second, and that gain is counted. One that runs out of steps may have up to 50 meV left. The size correction (after Kumagai and Oba) uses a static permittivity of 8.4.", "Aligned by the mean electrostatic potential, HSE06's valence-band top lies 0.66 eV below r²SCAN's, and its conduction-band bottom 0.14 eV above r²SCAN's, whose gap is 0.80 eV with the supercell's settings. These values leave out spin–orbit coupling, which narrows the ground state's gap by 0.03 eV. Unless it is said below, a deep level stays put while those edges move, so its depth changes by that edge's shift.", "At a charge of 0 the hole has a wide orbital made of the band's own states, so that hole's energy is counted from the valence-band top, and moves with it from r²SCAN to HSE06. It isn't clear whether one of its orbitals shifts with a band edge from r²SCAN to HSE06, which leaves its donor level and its acceptor level unsettled.", "At a charge of −2, with one unpaired electron and 31% of the atoms' spin on one Cu, it has 4 S at 2.31 Å, where Sn had 4 S at 2.44 Å. At a charge of −1, with two unpaired electrons, it has 4 S at 2.30 Å, where Sn had 4 S at 2.44 Å. At a charge of 0, with one unpaired electron and 42% of the atoms' spin on one Cu and two S, it has 4 S at 2.29 Å, where Sn had 4 S at 2.44 Å.", "At a charge of 0 the defect can capture an electron from the conduction-band bottom, which frees 1.28 eV. Its luminescence isn't settled, since its level (0/−1) turns on whether one of its orbitals moves with a band edge, which is in doubt, so these numbers are only for information. The atoms then move, by 0.7 amu^½ Å in mass-weighted distance, and give 0.04 eV to phonons, so the emission peaks at 1.24 eV. Of that relaxation, 0.02 eV is the correction for the cell's size, mostly for the ions' polarisation beyond it. The motion and its forces are only those within the cell. They relax too little within the cell for the phonons' energy to be told from noise, but by a classical estimate the band is 0.11 eV wide at half its height at 300 K. As it came, that energy is 30 meV, for a Huang–Rhys factor of 1.5, which is only for information. The two states' parabolas cross 8.9 eV up, which is the classical barrier to capture without light. Any error in HSE06's gap passes into these energies.", "This method gives each carrier all of its band edge's move from r²SCAN to HSE06, or none of it, though a carrier may really take a part. Carriers that several atoms near the defect share are given none, which may leave the calculated state too low at a charge of +2, +1, 0, −1 and −2. Carriers in a wide orbital are given all of it, which raises the calculated state by 2.6 eV at a charge of +3, 1.3 eV at +2 and 1.3 eV at +1, and may be too much. So the energy at a charge of +3, +2, +1, 0 or −1 turns on that, and isn't settled. That leaves the list of stable charges, the formation energy in mid-gap and the levels (0/−1) and (−1/−2) unsettled.", "The closed shell at a charge of −3 didn't come out stable, but may be, since in r²SCAN the size correction and the valence-band top's move to HSE06's come to over two thirds of its level's height.", "These numbers aren't settled, and are only for information. The charges that came out stable are 0, −1 and −2. With the Fermi level at the valence-band top, the formation energy came out at 3.43 eV at a charge of +3, 2.03 eV at +2, 0.89 eV at +1, 0.79 eV at 0 and 1.11 eV at −1. Counted from the valence-band top, the runs put the level (0/−1) at 0.32 eV and the level (−1/−2) at 1.58 eV. In mid-gap the formation energy came out at 0.31 eV.", "With the Fermi level less than 0.26 eV below the conduction-band bottom its energy is below zero, so it would form until it had pushed the Fermi level back.", "At a charge of −3, where it isn't stable, the last carriers may be the band's own, which only so small a cell holds near the defect. The size correction reaches 2.0 eV, so the energy at a charge of −3 is less sure. Each charge's spin was chosen in PBEsol, at a k-point that splits degenerate levels, so a higher one may be the true one. Only the nearest neighbours are listed, so longer bonds may be left out.", "The remaining notes are on the crystal's structure and ground state.", "Learned potentials relaxed some other structures of this formula and put them higher, and DFT didn't calculate them, so one may still be lower."]}, "run_times": {"this_property": ["Our DFT code, r²SCAN single point (16 atoms, 3×3×3 k-mesh): 11 s on 4 vCPUs (AMD EPYC).", "Our DFT code, HSE06 single point (16 atoms, 4×4×4 k-mesh): 38 s on 16 vCPUs (AMD EPYC).", "Our DFT code, r²SCAN single point with band energies (16 atoms, 4×4×4 k-mesh, bands at 4 k-points): 13 s on 4 vCPUs (AMD EPYC).", "Our DFT code, r²SCAN DFPT Γ-point phonons, permittivity and Born charges with their ground state (16 atoms, 5×5×5 k-mesh, further k-points of its own for the field's response): 98 s on 16 vCPUs (AMD EPYC).", "pydefect, finite-size charge corrections, 25 runs: 2 to 3 s each on 4 vCPUs (AMD EPYC), summing to 56 s.", "Its runs, timed or not, include those on the perfect crystal, and any on an element, but not those behind its hull of competing phases."]}}